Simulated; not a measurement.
{"formula": "AgInCr4Se8", "space_group": "F-43m", "property": "electric field gradients and quadrupole couplings", "method": {"name": "r²SCAN", "program": "dft", "known_error": "In our tests on 74 crystals, none a known magnet or with a U, 83 quadrupole couplings lay typically 10% from the measured ones, but small ones can be far off, and in four salts with nearly degenerate d orbitals Fe's Mössbauer splittings were mostly 1.6 to 3 times too large."}, "notes": ["The gradients are for atoms at rest. Vzz is the tensor's principal value of largest size. A coupling is the size of eQVzz/h, for the isotope's tabulated quadrupole moment Q (Stone, IAEA, INDC(NDS)-0833, 2021). A site's number counts its element's sites in the structure's order.", "Spin–orbit coupling is left out, which can move the gradients at and beside In. In our tests it moved some heavy elements' by next to nothing, and Bi's in Bi₂Se₃ by over half.", "The gradients are those of the magnetic state, whose order, uneven filling of the orbitals or slight distortion can give a site a gradient or an asymmetry that the structure's symmetry forbids. Where it makes a site's atoms differ, the largest is given. An NQR line leaves out the hyperfine field of that order, which would split it.", "The remaining notes are on the crystal's structure and ground state.", "r²SCAN can choose the wrong magnetic order, or give one to a crystal that really has none."], "caution": "The crystal's structure or ground state is in some doubt; see the notes after the results.", "structure": {"cell": {"a": 10.78}, "sites": [["Ag", "4a", 0, 0, 0], ["In", "4c", 0.25, 0.25, 0.25], ["Cr", "16e", 0.6292, 0.6292, 0.6292], ["Se", "16e", 0.389, 0.389, 0.389], ["Se", "16e", 0.8613, 0.8613, 0.8613]], "relaxed_in": "r²SCAN", "starting_structure": "a calculated one from the Materials Project"}, "values": {"sites": {"Ag": {"Vzz_1e21_V_per_m2": 0.0}, "In": {"Vzz_1e21_V_per_m2": 0.0}, "Cr": {"Vzz_1e21_V_per_m2": -1.13, "asymmetry": 0.0, "Vzz_axis": "along ⟨111⟩", "isotope": "53Cr", "quadrupole_coupling_size_MHz": 4.11, "highest_NQR_line_MHz": 2.05}, "Se1": {"Vzz_1e21_V_per_m2": 15.8, "asymmetry": 0.0}, "Se2": {"Vzz_1e21_V_per_m2": 1.98, "asymmetry": 0.0}}}, "ground_state": {"method": "r²SCAN", "program": "dft", "energy_above_hull_meV_per_atom": 0, "magnetic_order": "ferromagnetic"}, "notes_on_the_results": {"notes": ["Among the atoms of Cr, Vzz lies along 4 different directions.", "By Löwdin's projections, Cr's d orbitals hold 4.71 electrons, and dxy + dx²−y² − (dxz + dyz)/2 − dz² is −0.02, with z along the axis of Vzz. These counts move charge from anions to cations, so they compare only between sites with like neighbours, and to about 0.03 electron. A positive imbalance makes Vzz more positive, but uneven p orbitals, which aren't counted, often outweigh it.", "The remaining notes are on the crystal's structure and ground state.", "The gap depends on the magnetic order: on the k-points of the final runs in r²SCAN, an order with opposed spins at +6.9 meV per Cr has a gap about 0.5 eV wider than the given order's.", "Without a U, the gap in r²SCAN of a compound with moments on an open d shell can be several times too narrow."]}, "run_times": {"this_property": ["r²SCAN single point with electric field gradients (14 atoms, 128 k-points, spin-polarised): 50 s on 4 vCPUs (AMD EPYC).", "r²SCAN single point (14 atoms, 128 k-points, spin-polarised): 66 s on 4 vCPUs (AMD EPYC).", "Together these used 7.7 vCPU-minutes."]}}